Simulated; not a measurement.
{"formula": "IrPt4Zn5", "space_group": "P4/mmm", "property": "plasma frequency and Fermi velocity", "method": {"name": "r²SCAN", "program": "The DFT code and BoltzTraP2 26.3.1", "known_error": "In our tests on 28 metals, its plasma frequencies missed the measured ones by 13% in the median and were mostly too high, most of all in the magnets Fe and FeSn, at 1.7 and 2.6 times the measured."}, "notes": ["BoltzTraP2 interpolated the bands from 387 irreducible k-points. The sums over the Fermi surface are at 300 K, without spin–orbit coupling. The plasma frequency is Drude's, unscreened. All electrons are taken to have one mean free path λ, which isn't calculated. Correlations that make electrons heavier are left out."], "values": {"plasma_frequency_eV": 6.57, "rms_fermi_velocity_1e5_m_per_s": 9.13, "resistivity_times_mean_free_path_1e-16_ohm_m2": 11.0, "lowest_plasma_frequency_eV": 6.56, "highest_plasma_frequency_eV": 6.57, "resistivity_times_mean_free_path_along_best_axis_1e-16_ohm_m2": 10.9, "resistivity_times_mean_free_path_along_worst_axis_1e-16_ohm_m2": 11.2}, "structure": {"cell": {"a": 2.861, "c": 17.165}, "sites": [["Ir", "1a", 0, 0, 0], ["Pt", "2g", 0, 0, 0.198], ["Pt", "2g", 0, 0, 0.3993], ["Zn", "1d", 0.5, 0.5, 0.5], ["Zn", "2h", 0.5, 0.5, 0.0968], ["Zn", "2h", 0.5, 0.5, 0.298]], "relaxed_in": "r²SCAN", "starting_structure": "a calculated one from the Alexandria database"}, "ground_state": {"method": "r²SCAN", "program": "dft", "energy_above_hull_meV_per_atom": 22, "magnetic_order": "none"}, "notes_on_the_results": {"notes": ["The plasma frequency is 6.57 eV in the ab plane and 6.56 along c, with a root mean square of 6.57. On their own k-mesh, these sums have 0.28 states per eV and atom at the Fermi level.", "The resistivity times λ is 10.9 × 10⁻¹⁶ Ω m² in the ab plane and 11.2 along c, with a harmonic mean of 11.0."]}, "run_times": {"this_property": ["r²SCAN single point with band energies (10 atoms, 392 k-points, bands at 70 k-points): 21 s on 4 vCPUs (AMD EPYC).", "r²SCAN single point with band energies, 4 runs (10 atoms, 392 k-points): from 11 s (bands at 162 k-points) to 18 s (bands at 387 k-points) on 16 vCPUs (AMD EPYC), summing to 59 s.", "BoltzTraP2, band interpolation and Boltzmann transport, 3 runs (10 atoms): from 16 s (14 bands, 70 irreducible k-points) to 19 s (13 bands, 162 irreducible k-points) on 4 vCPUs (AMD EPYC), summing to 53 s.", "Together these used 21 vCPU-minutes."]}}